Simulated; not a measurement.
{"formula": "C17H12ClNO5", "space_group": "P-1", "property": "spin–orbit splittings at the band edges", "method": {"name": "r²SCAN with spin–orbit coupling", "program": "dft", "known_error": "In our tests on 11 semiconductors with no atom heavier than tellurium, r²SCAN's split-off energies were typically 5% under the measured ones (in Carrier and Wei, arXiv:cond-mat/0403409), while its gaps are usually too narrow, and its spin splittings have had only one test against measurement (Sakano et al., arXiv:1205.3005)."}, "notes": ["The bands, and so the gap, were made self-consistent with spin–orbit coupling, with no atom moved.", "The crystal has an inversion, which with time reversal keeps every level twofold, so no band's spins are split.", "Coordinates of k are in the reciprocal axes of the conventional cell.", "The remaining notes are on the crystal's structure and ground state.", "In a crystal of molecules, the gap in r²SCAN+rVV10 was typically 35 to 45% narrower than by G₀W₀ in our tests."], "values": {"r²SCAN_gap_without_the_coupling_eV": 2.92, "r²SCAN_gap_with_the_coupling_eV": 2.92, "valence_top_at": "zone-boundary point k = (0.5, −0.5, 0.5)", "conduction_bottom_at": "zone-boundary point k = (0, 0, 0.5)", "valence_spin_splitting_meV": 0, "valence_spin_splitting_coefficient_α_eV_Å": 0, "conduction_spin_splitting_meV": 0, "conduction_spin_splitting_coefficient_α_eV_Å": 0}, "structure": {"cell": {"a": 6.871, "b": 9.658, "c": 11.924, "alpha": 111.46, "beta": 95.31, "gamma": 96.6}, "sites": [["C", "2i", 0.0037, 0.292, 0.1452], ["C", "2i", 0.0346, 0.6693, 0.4385], ["C", "2i", 0.0414, 0.3044, 0.3607], ["C", "2i", 0.0919, 0.6873, 0.5566], ["C", "2i", 0.1226, 0.1676, 0.0906], ["C", "2i", 0.1688, 0.3367, 0.5954], ["C", "2i", 0.2216, 0.7736, 0.1735], ["C", "2i", 0.2372, 0.3578, 0.7225], ["C", "2i", 0.2426, 0.314, 0.3936], ["C", "2i", 0.2663, 0.7119, 0.7314], ["C", "2i", 0.2632, 0.6293, 0.1127], ["C", "2i", 0.3031, 0.3282, 0.5124], ["C", "2i", 0.3208, 0.085, 0.9336], ["C", "2i", 0.3565, 0.8786, 0.2691], ["C", "2i", 0.4383, 0.5892, 0.1491], ["C", "2i", 0.4262, 0.3084, 0.7526], ["C", "2i", 0.469, 0.1633, 0.6948], ["H", "2i", 0.0935, 0.4013, 0.1649], ["H", "2i", 0.1233, 0.7193, 0.9215], ["H", "2i", 0.1376, 0.6624, 0.3737], ["H", "2i", 0.0854, 0.8062, 0.1456], ["H", "2i", 0.1612, 0.5481, 0.036], ["H", "2i", 0.2491, 0.0392, 0.8393], ["H", "2i", 0.3474, 0.3082, 0.3301], ["H", "2i", 0.3291, 0.993, 0.3132], ["H", "2i", 0.3262, -0.0038, 0.9688], ["H", "2i", 0.4589, 0.3342, 0.5417], ["H", "2i", 0.4688, 0.1448, 0.9419], ["H", "2i", 0.4732, 0.4773, 0.103], ["O", "2i", 0.1371, 0.0634, 0.1221], ["O", "2i", 0.1438, 0.4188, 0.8045], ["O", "2i", 0.2065, 0.1936, 0.0026], ["O", "2i", 0.2797, 0.6982, 0.6131], ["O", "2i", 0.4076, 0.7217, 0.8034], ["N", "2i", 0.0704, 0.7117, 0.7469], ["Cl", "2i", 0.2927, 0.0247, 0.5845]], "relaxed_in": "r²SCAN+rVV10", "starting_structure": "a measured one from the Crystallography Open Database"}, "ground_state": {"method": "r²SCAN+rVV10", "program": "dft", "energy_above_hull_meV_per_atom": 265, "magnetic_order": "none"}, "notes_on_the_results": {"notes": ["Without the coupling, neither edge is a threefold level that lies clear of the other bands, so no split-off energy is given.", "The remaining notes are on the crystal's structure and ground state.", "Its volume ends 8% smaller than in the measured structure from which it began. The calculation leaves out thermal and zero-point expansion."]}, "run_times": {"this_property": ["r²SCAN single point, 2 runs (72 atoms): 7 s (18 k-points) and 16 s (60 k-points) on 16 vCPUs (AMD EPYC).", "r²SCAN single point with band energies, 2 runs (72 atoms, 18 k-points): 17 s (bands at 46 k-points) and 34 s (bands at 82 k-points) on 16 vCPUs (AMD EPYC).", "r²SCAN+SOC single point with band energies (72 atoms, 18 k-points, with a search for the band edges over many further k-points): 27 s on 16 vCPUs (AMD EPYC).", "Together these used 27 vCPU-minutes."]}}